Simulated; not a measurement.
{"formula": "Pd8GaSi2", "space_group": "C2/m", "property": "plasma frequency and Fermi velocity", "method": {"name": "r²SCAN", "program": "The DFT code and BoltzTraP2 26.3.1", "known_error": "In our tests on 28 metals, its plasma frequencies missed the measured ones by 13% in the median and were mostly too high, most of all in the magnets Fe and FeSn, at 1.7 and 2.6 times the measured."}, "notes": ["BoltzTraP2 interpolated the bands from 8354 irreducible k-points. The sums over the Fermi surface are at 300 K, without spin–orbit coupling. The plasma frequency is Drude's, unscreened. All electrons are taken to have one mean free path λ, which isn't calculated. Correlations that make electrons heavier are left out."], "structure": {"cell": {"a": 14.546, "b": 3.955, "c": 5.91, "beta": 108.98}, "sites": [["Pd", "4i", 0.0942, 0, 0.4708], ["Pd", "4i", 0.1745, 0, 0.9654], ["Pd", "4i", 0.2999, 0, 0.6867], ["Pd", "4i", 0.4688, 0, 0.227], ["Ga", "2a", 0, 0, 0], ["Si", "4i", 0.3187, 0, 0.3059]], "relaxed_in": "r²SCAN", "starting_structure": "a calculated one from the Alexandria database"}, "values": {"plasma_frequency_eV": 4.98, "rms_fermi_velocity_1e5_m_per_s": 6.09, "resistivity_times_mean_free_path_1e-16_ohm_m2": 12.7, "lowest_plasma_frequency_eV": 4.42, "highest_plasma_frequency_eV": 5.44, "resistivity_times_mean_free_path_along_best_axis_1e-16_ohm_m2": 11.2, "resistivity_times_mean_free_path_along_worst_axis_1e-16_ohm_m2": 15.3}, "ground_state": {"method": "r²SCAN", "program": "dft", "energy_above_hull_meV_per_atom": 34, "magnetic_order": "none"}, "notes_on_the_results": {"notes": ["The plasma frequency is 5.44 eV along b, 5.03 at 7° from the normal to the ab plane and 4.42 at 7° from a, with a root mean square of 4.98. On their own k-mesh, these sums have 0.37 states per eV and atom at the Fermi level.", "The resistivity times λ is 11.2 × 10⁻¹⁶ Ω m² along b, 12.2 at 2° from the normal to the ab plane and 15.3 at 2° from a, with a harmonic mean of 12.7."]}, "run_times": {"this_property": ["r²SCAN single point with band energies, 19 runs (11 atoms, 336 k-points): from 13 s (bands at 137 k-points) to 31 s (bands at 928 k-points) on 16 vCPUs (AMD EPYC), summing to 7.3 min.", "BoltzTraP2, band interpolation and Boltzmann transport, 4 runs (11 atoms, 5 bands): from 5 s (137 irreducible k-points) to 45 s (2,731 irreducible k-points) on 4 vCPUs (AMD EPYC), summing to 65 s.", "BoltzTraP2, band interpolation and Boltzmann transport (11 atoms, 5 bands, 8,354 irreducible k-points): 3.7 min on 32 vCPUs (AMD EPYC).", "Together these used 4.0 vCPU-hours."]}}